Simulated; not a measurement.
{"formula": "Ba2Au3In4Ge", "space_group": "P-4m2", "property": "plasma frequency and Fermi velocity", "method": {"name": "r²SCAN", "program": "The DFT code and BoltzTraP2 26.3.1", "known_error": "In our tests on 28 metals, its plasma frequencies missed the measured ones by 13% in the median and were mostly too high, most of all in the magnets Fe and FeSn, at 1.7 and 2.6 times the measured."}, "notes": ["BoltzTraP2 interpolated the bands from 1350 irreducible k-points. The sums over the Fermi surface are at 300 K, without spin–orbit coupling. The plasma frequency is Drude's, unscreened. All electrons are taken to have one mean free path λ, which isn't calculated. Correlations that make electrons heavier are left out."], "values": {"plasma_frequency_eV": 3.71, "rms_fermi_velocity_1e5_m_per_s": 4.95, "resistivity_times_mean_free_path_1e-16_ohm_m2": 19.0, "lowest_plasma_frequency_eV": 2.12, "highest_plasma_frequency_eV": 4.28, "resistivity_times_mean_free_path_along_best_axis_1e-16_ohm_m2": 14.6, "resistivity_times_mean_free_path_along_worst_axis_1e-16_ohm_m2": 48.6}, "structure": {"cell": {"a": 4.848, "c": 11.23}, "sites": [["Ba", "2g", 0, 0.5, 0.2435], ["Au", "1a", 0, 0, 0], ["Au", "2g", 0, 0.5, 0.6283], ["In", "1c", 0.5, 0.5, 0.5], ["In", "1d", 0, 0, 0.5], ["In", "2g", 0, 0.5, 0.8726], ["Ge", "1b", 0.5, 0.5, 0]], "relaxed_in": "r²SCAN", "starting_structure": "a calculated one from the Alexandria database"}, "ground_state": {"method": "r²SCAN", "program": "dft", "energy_above_hull_meV_per_atom": 29, "magnetic_order": "none"}, "notes_on_the_results": {"notes": ["The plasma frequency is 4.28 eV in the ab plane and 2.12 along c, with a root mean square of 3.71. On their own k-mesh, these sums have 0.56 states per eV and atom at the Fermi level.", "The resistivity times λ is 14.6 × 10⁻¹⁶ Ω m² in the ab plane and 48.6 along c, with a harmonic mean of 19.0."]}, "run_times": {"this_property": ["r²SCAN single point with band energies (10 atoms, 192 k-points, bands at 40 k-points): 31 s on 4 vCPUs (AMD EPYC).", "r²SCAN single point with band energies, 8 runs (10 atoms, 192 k-points): from 19 s (bands at 90 k-points) to 66 s (bands at 320 k-points) on 16 vCPUs, summing to 5.0 min.", "BoltzTraP2, band interpolation and Boltzmann transport, 5 runs (10 atoms, 5 bands): from 3 s (40 irreducible k-points) to 14 s (1,350 irreducible k-points) on 4 vCPUs (AMD EPYC), summing to 29 s.", "Together these used 83 vCPU-minutes."]}}